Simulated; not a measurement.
{"formula": "Sm2O3", "space_group": "C2/m", "property": "an insulator's quasiparticle gap, as photoemission measures it", "method": {"name": "G₀W₀, starting from the crystal as relaxed in r²SCAN", "program": "dft", "settings": {"start": "HSE06"}, "as_run": ["G₀W₀ from HSE06, by the DFT code, on the structure that r²SCAN relaxed in the DFT code, with the screening's full dependence on frequency and without spin–orbit coupling or phonons."], "by_quantity": ["band gap, least direct gap: G₀W₀ from HSE06"], "in_general": "One step of many-body perturbation theory corrects a starting functional's band edges for screened exchange and correlation. Excitons, phonons and spin–orbit coupling, which usually lower absorption edges, are left out. Started from r²SCAN it averaged 0.1 eV above 24 simple solids' measured gaps, and started from HSE06 0.3, scattering by 0.2. From r²SCAN, shallow filled d levels left gaps too narrow, by 1.4 eV in CuCl and 0.5 in ZnO, probably partly because our basis is incomplete. The DFT code calculates the quasiparticle levels. Our own scripts extrapolate them in plane waves and k-points, interpolate the corrections onto the crystal's denser bands, and for heavy atoms may estimate spin–orbit coupling from its effect in r²SCAN.", "caveats": ["Our PAW files hold the 4f electrons of Sm in the core, as those of a trivalent ion, so its 4f moments and levels are left out unless a method treats that shell by name."]}, "notes": ["G₀W₀ from HSE06, by the DFT code, on the structure that r²SCAN relaxed in the DFT code, with the screening's full dependence on frequency and without spin–orbit coupling or phonons.", "The 4f electrons of Sm are held in the core, so this is the gap between the other bands, and any 4f level inside it is missed. There is no harder PAW file with that core, so every run has the usual one for Sm."], "structure": {"cell": {"a": 14.233, "b": 3.614, "c": 8.856, "beta": 99.92}, "sites": [["Sm", "4i", 0.1348, 0, 0.4879], ["Sm", "4i", 0.1904, 0, 0.1377], ["Sm", "4i", 0.4663, 0, 0.188], ["O", "2a", 0, 0, 0], ["O", "4i", 0.027, 0, 0.6558], ["O", "4i", 0.2963, 0, 0.3744], ["O", "4i", 0.3248, 0, 0.0279], ["O", "4i", 0.3712, 0, 0.7155]], "relaxed_in": "r²SCAN", "starting_structure": "a measured one from the Crystallography Open Database"}, "values": {"band_gap_by_G₀W₀_from_HSE06_in_eV": 6.27, "least_direct_gap_by_G₀W₀_from_HSE06_in_eV": 6.42, "excess_of_the_least_direct_gap_over_the_band_gap_by_G₀W₀_from_HSE06_in_eV": 0.15}, "notes_on_the_results": {"notes": ["Band gap by G₀W₀: 6.27 eV, indirect, from Γ to the zone-boundary point k = (1, 0, 0). The least direct gap is 6.42 eV, at a point near k = (0.81, 0, −0.13). Here k is in the reciprocal axes of the conventional cell.", "In HSE06, G₀W₀'s two edge states lie 5.26 eV apart. With bare exact exchange in place of HSE06's exchange and correlation they would lie 13.6 eV apart, so screening takes back 7.4 eV. The quasiparticles' weights Z are 0.79 at the top and 0.85 at the bottom.", "Convergence: 24 k-points, with the screening and the empty bands cut off at 100 eV, give an unconverged 5.82 eV. Extrapolating the mesh, from 12 and 24 points, changes that by −0.01 eV. Extrapolating the basis, by runs with harder PAW files and cutoffs of up to 260 eV on a coarser mesh, from r²SCAN, and by a remainder that is fitted to higher cutoffs in small cells, changes it by +0.46 eV. The numerical error is about ±0.09 eV, mostly from the basis."], "on_the_method": {"caveats": ["The numerical error is about ±0.09 eV, mostly from the basis."], "uncertainty_of_the_calculation": {"band gap": "0.09 eV"}}}, "run_times": {"this_calculation": ["G₀W₀@HSE06 quasiparticle energies with their ground state (15 atoms, 12 k-points, 569 bands, 100 eV screening cutoff): 59 min on 4 vCPUs (Intel Xeon).", "G₀W₀@HSE06 quasiparticle energies with their ground state (15 atoms, 24 k-points, 569 bands, 100 eV screening cutoff): 13 min on 16 vCPUs (Intel Xeon).", "G₀W₀@r²SCAN quasiparticle energies with their ground state, 3 runs (15 atoms, 3 k-points): from 76 s (569 bands, 100 eV screening cutoff) to 4.2 min (1,140 bands, 165 eV screening cutoff) on 4 vCPUs, summing to 8.8 min.", "G₀W₀@r²SCAN quasiparticle energies with their ground state (15 atoms, 3 k-points, 2,196 bands, 260 eV screening cutoff): 4.1 min on 16 vCPUs (AMD EPYC).", "r²SCAN single point with band energies (15 atoms, 60 k-points, bands at 6 k-points): 9 s on 4 vCPUs (AMD EPYC).", "Together these used 9.1 vCPU-hours."]}}